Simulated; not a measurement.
{"formula": "ZrTi2Co", "space_group": "P4/mmm", "property": "electric field gradients and quadrupole couplings", "method": {"name": "r²SCAN", "program": "our DFT code", "known_error": "In our tests on 74 crystals, none a known magnet or with a U, 83 quadrupole couplings lay typically 10% from the measured ones, but small ones can be far off, and in four salts with nearly degenerate d orbitals Fe's Mössbauer splittings were mostly 1.6 to 3 times too large."}, "notes": ["The gradients are for atoms at rest. Vzz is the tensor's principal value of largest size. A coupling is the size of eQVzz/h, for the isotope's tabulated quadrupole moment Q (Stone, IAEA, INDC(NDS)-0833, 2021).", "The gradients are those of the magnetic state, whose order, uneven filling of the orbitals or slight distortion can give a site a gradient or an asymmetry that the structure's symmetry forbids. Where it makes a site's atoms differ, the largest is given. An NQR line leaves out the hyperfine field of that order, which would split it.", "The remaining notes are on the crystal's structure and ground state.", "r²SCAN puts the magnetic metals Cr, Fe and Co too low in energy beside many of their compounds, so one that has been made can seem unstable, most of all where that element is among its competing phases.", "r²SCAN can give a metal moments that are too large, or that the real one lacks, and can choose the wrong order."], "caution": "Some of these results are doubtful; see the notes after them.", "structure": {"cell": {"a": 3.051, "c": 7.129}, "sites": [["Zr", "1a", 0, 0, 0], ["Ti", "2h", 0.5, 0.5, 0.2948], ["Co", "1b", 0, 0, 0.5]], "relaxed_in": "r²SCAN", "starting_structure": "a calculated one from the Alexandria database"}, "values": {"sites": {"Zr": {"Vzz_1e21_V_per_m2": -2.98, "asymmetry": 0.0, "isotope": "91Zr", "quadrupole_coupling_size_MHz": 12.7, "highest_NQR_line_MHz": 3.81}, "Ti": {"Vzz_1e21_V_per_m2": 1.65, "asymmetry": 0.0, "isotope": "49Ti", "quadrupole_coupling_size_MHz": 9.83, "highest_NQR_line_MHz": 2.11}, "Co": {"Vzz_1e21_V_per_m2": -1.77, "asymmetry": 0.0, "Vzz_axis": "along c", "isotope": "59Co", "quadrupole_coupling_size_MHz": 18.0, "highest_NQR_line_MHz": 3.85}}}, "ground_state": {"method": "r²SCAN", "program": "our DFT code", "energy_above_hull_meV_per_atom": 65, "magnetic_order": "ferromagnetic", "kind_of_order_is_decided_in_this_method": false}, "repeats": [{"of": "a calculation of field gradients", "report": ["Electric field gradients at Co, by VASP in r²SCAN, for the crystal at rest. Vzz is the tensor's principal value of largest size, in 10²¹ V/m², and η its asymmetry. C_Q is the size of eQVzz/h, for ⁵⁹Co, which has spin 7/2 and Q = +420 mb. Every atom is held where it was in our DFT code's calculation of the field gradients.", "Co: Vzz = −1.68 along c and η = 0, so ⁵⁹Co has C_Q = 17.0 MHz and its highest NQR line at 3.65 MHz.", "Vzz at other sites: Zr −2.95, Ti +1.60.", "In our tests in r²SCAN, gradients of over 10²¹ V/m² differed between the two codes by 2.5% in the median, and by 14% or more at one site in ten.", "The number of sites follows from the structure, which the repeat holds, so it isn't checked."]}], "notes_on_the_results": {"notes": ["By Löwdin's projections, Co's d orbitals hold 7.80 electrons, and dxy + dx²−y² − (dxz + dyz)/2 − dz² is −0.03, with z along the axis of Vzz. These counts move charge from anions to cations, so they compare only between sites with like neighbours, and to about 0.03 electron. A positive imbalance makes Vzz more positive, but uneven p orbitals, which aren't counted, often outweigh it.", "At Zr and Ti, a coarser mesh of k-points may change the gradient by up to a quarter, or by 0.04 × 10²¹ V/m² where it is small.", "The remaining notes are on the crystal's structure and ground state.", "Another structure of this formula, one from OQMD in space group Cmcm, lies 20 meV per atom below the crystal.", "The magnetic order is undecided, since the lowest states are too close to rank with confidence."]}, "run_times": {"this_property": ["Our DFT code, r²SCAN single point with electric field gradients, 2 runs (4 atoms, spin-polarised): 20 s (5,776 k-points) and 74 s (14,872 k-points) on 16 vCPUs.", "Our DFT code, r²SCAN single point (4 atoms, 3,072 k-points, spin-polarised): 54 s on 4 vCPUs (AMD EPYC).", "Together these used 29 vCPU-minutes."]}}